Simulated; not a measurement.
{"formula": "TiAu3Zn2", "space_group": "P4/mmm", "property": "altermagnetism and spin splitting", "method": {"name": "r²SCAN", "program": "dft", "known_error": "Its classing of a given order agreed with a second analysis for all 137 antiferromagnets in our tests, so it is as sure as the calculated order and structure."}, "notes": ["The values leave out spin–orbit coupling.", "The remaining notes are on the crystal's structure and ground state.", "r²SCAN can give a metal moments that are too large, or that the real one lacks, and can choose the wrong order."], "caution": "The crystal's structure or ground state is in some doubt; see the notes after the results.", "structure": {"cell": {"a": 3.068, "c": 10.262}, "sites": [["Ti", "1a", 0, 0, 0], ["Au", "1d", 0.5, 0.5, 0.5], ["Au", "2h", 0.5, 0.5, 0.1759], ["Zn", "2g", 0, 0, 0.3377]], "relaxed_in": "r²SCAN", "starting_structure": "a calculated one from the Alexandria database"}, "values": {"is_altermagnet": false, "largest_spin_moment_within_a_sphere_μB": 0.79}, "ground_state": {"method": "r²SCAN", "program": "dft", "energy_above_hull_meV_per_atom": 18, "magnetic_order": "antiferromagnetic", "kind_of_order_is_decided_in_this_method": false}, "notes_on_the_results": {"notes": ["In the calculated order, spins are parallel out to 9.70 Å, and opposed in all of the Ti–Ti pairs at 10.26 Å and in all at 10.71 Å. The real crystal's pattern can be another.", "It isn't an altermagnet, since a translation takes one spin's atoms to the other's, which makes the two spins' bands the same at every k-point. None of the orders that were searched is one.", "The remaining notes are on the crystal's structure and ground state.", "The magnetic order is undecided, since the lowest states are too close to rank with confidence."]}}